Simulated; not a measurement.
{"formula": "C8H4CuN2O4", "space_group": "Pnma", "property": "altermagnetism and spin splitting", "method": {"name": "r²SCAN+rVV10", "program": "dft", "known_error": "Its classing of a given order agreed with a second analysis for all 137 antiferromagnets in our tests, so it is as sure as the calculated order and structure."}, "notes": ["The remaining notes are on the crystal's structure and ground state.", "Without a U, the gap in r²SCAN+rVV10 of a compound with moments on an open d shell can be several times too narrow.", "r²SCAN+rVV10 can choose the wrong magnetic order, or give one to a crystal that really has none."], "structure": {"cell": {"a": 7.318, "b": 6.687, "c": 15.242}, "sites": [["Cu", "4c", 0.081, 0.25, 0.1753], ["C", "4c", 0.0263, 0.25, 0.5007], ["C", "4c", 0.1485, 0.25, 0.4208], ["C", "4c", 0.3677, 0.25, 0.0598], ["C", "4c", 0.4851, 0.25, 0.1349], ["C", "8d", 0.0373, 0.6468, 0.1096], ["C", "8d", 0.1607, 0.6464, 0.2477], ["O", "4c", 0.049, 0.25, 0.5803], ["O", "4c", 0.1961, 0.25, 0.0543], ["O", "4c", 0.3162, 0.25, 0.4098], ["O", "4c", 0.4387, 0.25, 0.2151], ["N", "8d", 0.0987, 0.5441, 0.1786], ["H", "8d", -0.0178, 0.564, 0.0551], ["H", "8d", 0.2071, 0.5622, 0.3041]], "relaxed_in": "r²SCAN+rVV10", "starting_structure": "a measured one from the Crystallography Open Database"}, "values": {"is_altermagnet": false, "largest_spin_moment_within_a_sphere_μB": 0.59, "best_other_order_less_best_altermagnet_meV_per_magnetic_atom": -1.2}, "ground_state": {"method": "r²SCAN+rVV10", "program": "dft", "energy_above_hull_meV_per_atom": 333, "magnetic_order": "antiferromagnetic"}, "notes_on_the_results": {"notes": ["In the calculated order, spins are opposed in all of the Cu–Cu pairs at 4.31 Å. The real crystal's pattern can be another.", "It isn't an altermagnet, since a translation takes one spin's atoms to the other's, which makes the two spins' bands the same at every k-point. Of the orders that were searched, the best altermagnet lies 1.2 meV per Cu higher. That compares the best order of each sort on the structure and k-points of the search's rougher runs, and so leaves out what each gains by relaxing."]}}